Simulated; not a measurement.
{"formula": "MnRh3As4", "space_group": "Pm", "property": "magnetic ground state among collinear orders", "method": {"name": "r²SCAN", "program": "dft", "known_error": "On metals of V to Ni other than oxides and halides in our tests, it told rightly whether a magnet has a net moment or is an antiferromagnet in 82 of 96, made strong magnets' net moments 14% too large on average, and gave moments to 13 of 22 that have no magnetic order. Its competing phases and elements may have used any of our builds. Put on one zero, their energies agreed within 0.13 meV per atom in nine of ten, but about one magnetic run in fifty ended in another state."}, "notes": ["The moments are spins alone, and a site's is that within a sphere whose radius is about 0.4 of its atom's shortest bond.", "A label such as Rh2 counts that element's sites, in the structure's order.", "Plain r²SCAN's moments in the antiferromagnetic metals that we tested were about right where the measured ones are large, but 1 to 2 μB too high where those are about 2 μB or less. Plain r²SCAN also gives moments, small or large, to many metals that have no magnetic order."], "caution": "Some of these results are doubtful; see the notes after them.", "values": {"magnetic_order": "antiferromagnetic", "kind_of_order_is_decided_in_this_method": true, "net_moment_μB_per_formula_unit": 0.0, "site_moments_μB": {"Mn": [3.2, -3.2], "Rh2": [0.06, -0.06], "As1": [0.04, -0.04], "As2": [0.03, -0.03], "As3": [0.07, -0.07], "As4": [0.05, -0.05]}, "list_of_orders": [{"order": "the ground state's order (spins opposed in none of the Mn–Mn pairs at 3.65 Å, all at 5.63 Å and all at 6.16 Å)", "energy_meV_per_magnetic_atom": -68}, {"order": "spins opposed in none of the Mn–Mn pairs at 3.65 Å, none at 5.63 Å and all at 6.16 Å", "energy_meV_per_magnetic_atom": -48}, {"order": "spins opposed in all of the Mn–Mn pairs at 3.65 Å, all at 5.63 Å and none at 6.16 Å", "energy_meV_per_magnetic_atom": -44}, {"order": "spins opposed in none of the Mn–Mn pairs at 3.65 Å, all at 5.63 Å and none at 6.16 Å", "energy_meV_per_magnetic_atom": -43}, {"order": "parallel spins", "energy_meV_per_magnetic_atom": 0}]}, "structure": {"cell": {"a": 5.634, "b": 3.635, "c": 6.128, "beta": 90.39}, "sites": [["Mn", "1a", 0, 0, 0], ["Rh", "1a", 0.4949, 0, 0.0963], ["Rh", "1b", 0.488, 0.5, 0.5018], ["Rh", "1b", 0.9878, 0.5, 0.6037], ["As", "1a", 0.1882, 0, 0.3826], ["As", "1a", 0.6943, 0, 0.7149], ["As", "1b", 0.2951, 0.5, 0.8843], ["As", "1b", 0.7895, 0.5, 0.2147]], "relaxed_in": "r²SCAN", "starting_structure": "a calculated one from the Open Quantum Materials Database"}, "ground_state": {"method": "r²SCAN", "program": "dft", "energy_above_hull_meV_per_atom": 66}, "notes_on_the_results": {"notes": ["By their coarse meshes of k-points, the list's energies can be several meV off.", "Spins are parallel out to 3.64 Å, and opposed in all of the Mn–Mn pairs at 5.63 Å and in all at 6.13 Å. The spins form alternating (1 0 −1) layers, 4.2 Å apart.", "This is the lowest state found from nine collinear starts. The list's distances and energies, per Mn, are from rougher runs with fewer k-points, on the structure relaxed from parallel spins. With the two compared states relaxed and with the full k-points, this state lies 83 meV per Mn below parallel spins. The list leaves out further states, from −34 up."]}}